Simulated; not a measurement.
{"formula": "Ca2NiVO6", "space_group": "P2_1/m", "property": "band gap", "method": {"name": "HSE06, without phonons or spin–orbit coupling", "program": "dft", "known_error": "In our tests on 44 magnetic insulators of 3d metals, HSE06 missed the measured gap, mostly an edge of absorption, by 0.7 eV on average, and was usually too wide."}, "notes": ["The least direct gap is taken within one spin.", "HSE06's band edges were sought on its k-mesh, at points where the ground state's bands lie at or near their edges, and where its own levels pointed to a narrower gap. So a place that symmetry doesn't fix is usually taken from those bands, and is only rough.", "HSE06 can hold up moments and open a false gap in a compound that is really a metal, as many with one d electron or a mixed valence are.", "Coordinates of k are in the reciprocal axes of the conventional cell.", "The remaining notes are on the crystal's structure and ground state.", "r²SCAN+U can choose the wrong magnetic order, or give one to a crystal that really has none."], "caution": "The crystal's structure or ground state is in some doubt; see the notes after the results.", "structure": {"cell": {"a": 5.292, "b": 7.45, "c": 5.356, "beta": 90.36}, "sites": [["Ca", "2e", 0.0059, 0.25, 0.4525], ["Ca", "2e", 0.4906, 0.25, 0.962], ["Ni", "2a", 0, 0, 0], ["V", "2d", 0.5, 0, 0.5], ["O", "2e", 0.57, 0.25, 0.5143], ["O", "2e", 0.9204, 0.25, 0.0185], ["O", "4f", 0.2222, 0.0366, 0.7025], ["O", "4f", 0.2973, 0.0366, 0.2214]], "relaxed_in": "r²SCAN+U (U = 2.4 eV on Ni and 1 eV on V)", "starting_structure": "a calculated one from the Open Quantum Materials Database"}, "values": {"band_gap_eV": 0.08, "gap_type": "indirect", "valence_top_at": "near k = (0.5, 0.38, 0)", "conduction_bottom_at": "zone-boundary point k = (0.5, 0, −0.5)", "least_direct_gap_eV": 0.64, "least_direct_gap_at": "zone-boundary point k = (0.5, 0, 0)", "sizes_of_the_largest_moments_within_atomic_spheres_μB": {"Ni": 1.05, "O": 0.19}}, "ground_state": {"method": "r²SCAN+U", "program": "dft", "energy_above_hull_meV_per_atom": 102, "band_gap_eV": 0.0, "magnetic_order": "ferromagnetic", "kind_of_order_is_decided_in_this_method": false}, "notes_on_the_results": {"notes": ["Both edges belong to the majority spin.", "The remaining notes are on the crystal's structure and ground state.", "The magnetic order is undecided, since the lowest states are too close to rank with confidence.", "The crystal comes out as a metal with its U, which suits insulators: a U favours moments, and an order of charges or orbitals that would open a gap can be missed."]}, "run_times": {"this_property": ["HSE06 single point with band energies, 4 runs (20 atoms, 84 k-points, spin-polarised): from 2.2 min (bands at 12 k-points) to 2.5 min (bands at 5 k-points) on 16 vCPUs (AMD EPYC), summing to 9.3 min.", "PBEsol+U single point, 2 runs (20 atoms, 12 k-points, spin-polarised): 8 to 16 s each on 4 vCPUs (Intel Xeon).", "PBEsol+U search for the lowest filling of the orbitals (20 atoms, 12 k-points, spin-polarised, light settings): 2.3 min on 4 vCPUs (Intel Xeon).", "Together these used 2.6 vCPU-hours."]}}